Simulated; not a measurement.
{"formula": "Ag2Ge3Te4", "space_group": "C2/m", "property": "effective masses", "method": {"name": "r²SCAN+rVV10 without spin–orbit coupling or phonons, as the bare bands' conductivity masses, averaged over each edge's carriers at 300 K", "program": "The DFT code and BoltzTraP2 26.3.1", "known_error": "Our tests don't cover masses that fail their checks, or that are from a gap under 0.1 eV."}, "notes": ["The remaining notes are on the crystal's structure and ground state.", "r²SCAN+rVV10 puts Cu's and Ag's filled d levels too high, so such a compound's gap is typically 0.6 to 1.1 eV too narrow, and can close."], "structure": {"cell": {"a": 13.888, "b": 4.369, "c": 9.815, "beta": 126.91}, "sites": [["Ag", "4i", 0.3046, 0, 0.6082], ["Ge", "2a", 0, 0, 0], ["Ge", "4i", 0.37, 0, 0.2276], ["Te", "4i", 0.0489, 0, 0.3427], ["Te", "4i", 0.3215, 0, 0.9119]], "relaxed_in": "r²SCAN+rVV10", "starting_structure": "a calculated one from the Alexandria database"}, "values": {"electron_mass_mₑ": null, "hole_mass_mₑ": null}, "ground_state": {"method": "r²SCAN+rVV10", "program": "dft", "energy_above_hull_meV_per_atom": 101, "magnetic_order": "none"}, "notes_on_the_results": {"notes": ["Carrier masses, by BoltzTraP2 on the DFT code's bands in r²SCAN+rVV10 without spin–orbit coupling, whose gap is 0.38 eV. They are averaged over the carriers in all of a band edge's valleys at 300 K, with one relaxation time. Below, k is in the reciprocal axes of the conventional cell. The figures in these notes are only a guide, and aren't given as values.", "Electrons, whose edge lies at the zone-boundary point k = (0, 0, 0.5): 0.11 mₑ along b, 0.19 at 17° from c and 0.30 at 17° from the normal to the bc plane, with a harmonic mean of 0.17. Their density-of-states mass, with all bands and valleys, is 0.17 mₑ. At the edge's own wavevector, the next band lies 0.61 eV higher. Among the states within 0.1 eV of the edge, that vertical distance falls to about 0.54 eV.", "Holes, whose edge lies at a point near k = (1, 0.42, −0.5): 0.21 mₑ at 3° from c, 0.40 at 3° from the normal to the bc plane and 0.48 along b, with a harmonic mean of 0.32. Their density-of-states mass, with all bands and valleys, is 0.55 mₑ. At the edge's own wavevector, the next band lies 1.10 eV lower. Among the states within 0.1 eV of the edge, that vertical distance falls to about 0.30 eV.", "These masses aren't settled, since they fail our usual checks: the interpolation misses further levels near the edges by about 12 meV."]}, "run_times": {"this_property": ["r²SCAN+rVV10 single point with band energies, 8 runs (9 atoms, 108 k-points): from 8 s (bands at 69 k-points) to 27 s (bands at 766 k-points) on 16 vCPUs (AMD EPYC), summing to 2.6 min.", "r²SCAN+rVV10 single point with band energies, 2 runs (9 atoms, 108 k-points): 13 s (bands at 1 k-point) and 15 s (bands at 21 k-points) on 4 vCPUs (AMD EPYC).", "BoltzTraP2, band interpolation and Boltzmann transport (9 atoms, 5 bands, 603 irreducible k-points): 36 s on 4 vCPUs (AMD EPYC).", "Together these used 46 vCPU-minutes."]}}